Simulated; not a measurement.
{"material": "amorphous SiO₂/largely crystalline HfO₂ with an oxide layer of 75% La and 25% Al", "family": "dipole layers between amorphous silica and largely crystalline hafnia", "design": {"dopant": "La", "codopant": "Al", "share": 25}, "added_cations_1e14_per_cm2": {"Al": 1.81, "La": 5.44}, "method": "Learned potentials made this structure. NEP89 quenched the two films, and PET-MAD relaxed them, and then, with every mass set to 25 u, melted the middle of the stack at 5000 K, held it at 3200 K for 4.5 ps, cooled it to 1400 K in 9 ps and then to 100 K, and relaxed it. r²SCAN at 500 eV (PAW, Γ point, dipole correction) then relaxed it for up to 12 steps, towards 0.12 eV/Å. Atoms tagged 0 stayed where the potentials put them, and those tagged 2 moved as one body. The undoped stacks' and crystalline oxides' values were calculated beforehand in the DFT code, with the same PAW files. A threshold shift is the vacuum step of a blank, which is the same stack with a layer of HfO₂, less this stack's.", "check_against_measurements": "This method missed its check: for six elements, differences between mean shifts were 0.32 V off, where 0.25 was allowed and predicting no change gives 0.44. That supports a large change's direction, and not its size. The other quantities are unchecked. Measured with Al alone, in other stacks: +40 mV for each 10¹⁴/cm² (Suarez-Segovia et al., IEEE Electron Device Letters), and +0.12 V for 0.56 nm of its oxide (Zheng et al., IEEE Transactions on Electron Devices, 2022).", "limits": "There is no silicon channel, gate metal or fixed charge, and the layer was put at the interface by hand. The potentials have no explicit long-range electrostatics. PET-MAD's energies favour large dipoles more than r²SCAN's do, so it probably exaggerates differences between layers. The slab's free faces can set its gap. The melt's height is fixed by an assumed volume for each oxide, which the added thickness mostly repeats.", "note": "This is one small glass. Its step scatters from glass to glass by 0.6 to 1.2 V, depending on the layer, so only the mean of many is a prediction. A state's shares are as the DFT code divides it among the atoms, and another division would give other shares.", "zero_of_the_shifts": "The blank only adds HfO₂ to HfO₂, which should shift nothing, yet its vacuum step lies 0.26 ± 0.05 V from that of the stack with no layer, for an unknown cause. So the zero of these shifts is unsure by about that much, and those from the blank were mostly more negative than the measured ones.", "threshold_shift_of_all_cells_V": {"mean": -0.486, "standard_error": 0.073, "cells": 128, "mean_from_the_stack_with_no_layer": -0.221}, "r2SCAN": {"vacuum_step_hafnia_less_silica_eV": -1.58, "slab_gap_eV": 3.841, "highest_filled_state_shares": {"Si": 0.01, "O": 0.9, "Hf": 0.01, "La": 0.07, "Al": 0.02}, "lowest_empty_state_shares": {"Si": 0.0, "O": 0.39, "Hf": 0.6, "La": 0.0, "Al": 0.0}, "threshold_shift_V": 0.729, "largest_force_left_eV_per_angstrom": 0.114, "dopants": {"Al": {"effective_coordination_number": 4.17, "oxygen_bond_angstrom": 1.805, "share_of_its_oxygens_on_Si": 0.0, "share_of_its_oxygens_on_Hf": 0.88}, "La": {"effective_coordination_number": 5.3, "oxygen_bond_angstrom": 2.418, "share_of_its_oxygens_on_Si": 0.48, "share_of_its_oxygens_on_Hf": 0.52}}, "Si_O_Si_bridges": 43, "oxygens_on_one_Si": 10, "O_O_bonds": 0}, "structure_from_the_learned_potentials": {"cell_angstrom": [10.5, 10.5, 29.0], "elements": "Si O Si O O O O O O Si O O O O Si Si O Si O Si O O O O Si O Si Si O O Si O O Si Si Si O O O Si O Si O O O Si Si Si Si O O O O O O O O O O O Si Si O O Si O O Si O O O O O O O Hf Hf O O Hf O O O Hf O O Hf O Hf O O Hf O Hf O O Hf Hf O O Hf O O Hf O O O O Hf Hf Hf O O O O O Hf O Hf O O O O O O O O Hf Hf O O O Hf Hf Hf O O O O O O Hf Hf O O La O La O La O O La Al Al O La O O La O O O O", "tags": "00010100001101010001111001111001111101100101001000011001000111011110001111212111112121212121211111221211212122221112212222211211122122121222122211111111111111111111", "positions_angstrom": [[9.522, 5.212, 6.402], [1.116, 10.161, 7.613], [8.882, 2.516, 6.395], [9.79, 8.062, 12.764], [2.77, 6.05, 5.57], [8.354, 2.956, 12.468], [8.828, 3.955, 5.618], [6.67, 3.954, 8.968], [2.35, 8.626, 5.688], [1.227, 9.735, 6.023], [10.327, 5.709, 12.424], [7.729, 6.278, 12.708], [7.623, 1.512, 6.128], [4.636, 8.256, 10.114], [9.323, 7.994, 6.342], [3.369, 4.421, 9.165], [2.025, 3.406, 5.307], [4.542, 7.228, 8.853], [2.175, 1.933, 7.358], [2.736, 0.486, 11.305], [8.66, 1.419, 10.439], [0.178, 1.307, 9.076], [2.698, 2.038, 11.798], [5.944, 7.46, 8.034], [6.15, 8.318, 6.654], [4.255, 10.452, 11.592], [9.097, 6.693, 12.017], [10.076, 7.968, 9.465], [2.665, 0.532, 9.672], [8.635, 5.38, 7.77], [1.447, 2.0, 5.901], [6.412, 1.219, 13.181], [6.12, 2.567, 11.034], [6.656, 10.12, 13.463], [9.261, 2.79, 11.122], [1.831, 3.414, 11.68], [1.71, 0.561, 5.18], [4.241, 3.087, 9.356], [6.224, 9.086, 12.275], [3.375, 7.465, 6.138], [9.518, 6.581, 5.56], [6.731, 2.687, 12.544], [7.717, 8.217, 6.234], [4.225, 5.771, 9.512], [3.365, 7.484, 7.763], [2.111, 4.739, 6.283], [9.236, 8.851, 14.082], [8.258, 4.146, 8.745], [6.875, 0.624, 7.294], [3.033, 4.495, 7.579], [9.944, 7.774, 7.848], [5.886, 9.969, 14.88], [0.282, 2.85, 11.633], [5.924, 9.937, 6.746], [8.842, 2.826, 7.993], [9.698, 9.501, 9.86], [4.935, 7.755, 5.683], [0.576, 4.932, 6.782], [10.242, 9.147, 5.654], [1.082, 7.631, 9.918], [9.274, 0.434, 9.28], [5.786, 2.689, 9.437], [5.98, 1.523, 8.287], [9.074, 7.053, 10.414], [4.747, 8.885, 11.616], [8.993, 4.09, 10.177], [8.256, 10.02, 13.541], [1.67, 0.915, 8.51], [10.326, 1.927, 6.023], [8.086, 10.448, 8.14], [2.175, 4.246, 10.274], [3.82, 8.04, 12.617], [4.829, 0.938, 20.152], [5.675, 8.427, 17.777], [1.403, 4.61, 23.816], [1.513, 10.457, 18.427], [8.408, 6.055, 22.285], [1.795, 0.376, 16.371], [1.37, 8.942, 19.902], [10.07, 7.927, 19.546], [8.327, 0.968, 16.095], [10.47, 4.155, 18.989], [6.651, 2.219, 21.81], [9.986, 2.292, 19.603], [1.396, 2.167, 23.753], [2.012, 4.352, 12.966], [3.151, 3.462, 23.392], [3.815, 1.651, 15.031], [6.653, 3.469, 23.396], [3.341, 9.484, 18.43], [4.906, 9.861, 23.812], [3.431, 2.514, 19.773], [10.15, 7.462, 21.795], [3.157, 7.842, 19.786], [8.401, 7.91, 15.124], [8.45, 1.035, 20.176], [10.314, 0.848, 15.922], [2.625, 2.512, 16.315], [6.656, 10.189, 21.999], [8.408, 9.867, 23.81], [6.686, 1.935, 19.608], [3.156, 4.933, 22.0], [4.48, 3.487, 16.794], [6.566, 7.367, 19.691], [10.152, 10.188, 21.988], [6.22, 0.615, 18.1], [3.15, 2.212, 21.804], [1.46, 6.422, 20.081], [4.906, 0.804, 22.29], [10.156, 8.716, 23.378], [1.403, 0.801, 22.277], [10.144, 2.216, 21.798], [1.378, 1.31, 20.109], [10.28, 9.413, 17.976], [8.476, 6.257, 20.124], [8.404, 2.174, 23.762], [4.906, 6.052, 22.289], [5.277, 3.402, 19.421], [3.157, 8.714, 23.382], [6.666, 7.467, 21.804], [3.159, 7.461, 21.8], [3.158, 10.185, 21.992], [4.9, 4.613, 23.82], [5.132, 6.123, 16.334], [2.975, 1.624, 18.104], [1.405, 7.419, 23.748], [3.338, 8.31, 15.632], [1.405, 5.399, 18.243], [8.632, 5.082, 18.223], [8.415, 7.423, 23.76], [6.655, 4.94, 22.006], [3.229, 6.696, 18.012], [8.404, 0.808, 22.284], [1.405, 6.047, 22.281], [4.748, 5.021, 18.109], [4.898, 2.17, 23.766], [8.105, 3.199, 18.86], [4.911, 7.42, 23.758], [8.405, 4.618, 23.817], [10.154, 4.934, 21.996], [4.789, 6.218, 20.088], [6.661, 8.717, 23.388], [10.151, 3.463, 23.388], [1.406, 9.861, 23.803], [1.795, 9.971, 12.113], [1.695, 7.374, 11.967], [6.25, 3.655, 13.754], [6.017, 1.958, 15.633], [2.895, 4.26, 19.004], [6.921, 5.851, 14.791], [10.172, 6.57, 18.018], [10.451, 9.636, 14.816], [3.042, 9.985, 14.419], [4.33, 7.621, 16.807], [5.009, 9.96, 18.847], [1.65, 4.435, 16.447], [7.833, 9.382, 17.029], [8.12, 8.617, 19.255], [0.727, 2.341, 15.036], [0.17, 4.446, 14.416], [0.053, 1.54, 17.876], [5.048, 8.766, 20.173], [8.572, 4.857, 16.215], [6.71, 5.749, 18.344]]}, "structure_after_r2SCAN": {"cell_angstrom": [10.5, 10.5, 29.0], "elements": "Si O Si O O O O O O Si O O O O Si Si O Si O Si O O O O Si O Si Si O O Si O O Si Si Si O O O Si O Si O O O Si Si Si Si O O O O O O O O O O O Si Si O O Si O O Si O O O O O O O Hf Hf O O Hf O O O Hf O O Hf O Hf O O Hf O Hf O O Hf Hf O O Hf O O Hf O O O O Hf Hf Hf O O O O O Hf O Hf O O O O O O O O Hf Hf O O O Hf Hf Hf O O O O O O Hf Hf O O La O La O La O O La Al Al O La O O La O O O O", "tags": "00010100001101010001111001111001111101100101001000011001000111011110001111212111112121212121211111221211212122221112212222211211122122121222122211111111111111111111", "positions_angstrom": [[9.522, 5.212, 6.402], [1.116, 10.161, 7.613], [8.882, 2.516, 6.395], [9.858, 7.718, 12.669], [2.77, 6.05, 5.57], [8.384, 2.853, 12.457], [8.828, 3.955, 5.618], [6.67, 3.954, 8.968], [2.35, 8.626, 5.688], [1.227, 9.735, 6.023], [10.238, 5.391, 12.156], [7.7, 6.054, 12.541], [7.623, 1.512, 6.128], [4.556, 8.311, 10.032], [9.323, 7.994, 6.342], [3.377, 4.425, 9.146], [2.025, 3.406, 5.307], [4.542, 7.228, 8.853], [2.175, 1.933, 7.358], [2.716, 0.56, 11.25], [8.657, 1.353, 10.432], [0.176, 1.274, 9.085], [2.836, 2.13, 11.681], [5.944, 7.46, 8.034], [6.15, 8.318, 6.654], [4.16, 10.401, 11.645], [9.067, 6.47, 11.843], [10.052, 7.901, 9.467], [2.736, 0.572, 9.616], [8.635, 5.38, 7.77], [1.447, 2.0, 5.901], [6.476, 1.019, 13.042], [6.146, 2.477, 10.981], [6.663, 9.91, 13.3], [9.282, 2.715, 11.086], [1.829, 3.373, 11.624], [1.71, 0.561, 5.18], [4.25, 3.11, 9.363], [6.103, 8.902, 12.158], [3.375, 7.465, 6.138], [9.518, 6.581, 5.56], [6.761, 2.519, 12.475], [7.717, 8.217, 6.234], [4.205, 5.785, 9.546], [3.365, 7.484, 7.763], [2.111, 4.739, 6.283], [9.204, 8.572, 13.878], [8.258, 4.146, 8.745], [6.875, 0.624, 7.294], [3.033, 4.495, 7.579], [9.944, 7.774, 7.848], [5.956, 9.731, 14.74], [0.321, 2.739, 11.562], [5.924, 9.937, 6.746], [8.842, 2.826, 7.993], [9.699, 9.438, 9.863], [4.935, 7.755, 5.683], [0.576, 4.932, 6.782], [10.242, 9.147, 5.654], [1.014, 7.449, 9.932], [9.283, 0.369, 9.283], [5.789, 2.684, 9.414], [5.98, 1.523, 8.287], [8.968, 6.967, 10.293], [4.598, 8.833, 11.558], [8.987, 4.03, 10.176], [8.254, 9.718, 13.241], [1.67, 0.915, 8.51], [10.326, 1.927, 6.023], [8.086, 10.448, 8.14], [2.153, 4.308, 10.251], [3.623, 7.942, 12.46], [4.61, 0.681, 19.8], [5.438, 8.17, 17.435], [1.173, 4.348, 23.456], [1.282, 10.223, 18.116], [8.178, 5.793, 21.926], [1.547, 0.201, 16.095], [1.16, 8.7, 19.588], [9.858, 7.69, 19.2], [8.141, 0.793, 15.792], [10.251, 3.905, 18.68], [6.421, 1.957, 21.45], [9.754, 2.048, 19.267], [1.166, 1.905, 23.393], [1.991, 4.363, 12.871], [2.922, 3.2, 23.032], [3.596, 1.336, 14.749], [6.423, 3.207, 23.036], [3.116, 9.254, 18.086], [4.676, 9.599, 23.452], [3.225, 2.285, 19.424], [9.92, 7.2, 21.435], [2.927, 7.607, 19.444], [8.311, 7.684, 14.916], [8.217, 0.779, 19.823], [10.104, 0.68, 15.59], [2.42, 2.282, 15.978], [6.426, 9.927, 21.639], [8.179, 9.605, 23.45], [6.463, 1.69, 19.273], [2.926, 4.671, 21.64], [4.226, 3.258, 16.47], [6.337, 7.117, 19.323], [9.923, 9.926, 21.628], [5.987, 0.375, 17.755], [2.921, 1.95, 21.444], [1.233, 6.18, 19.75], [4.676, 0.542, 21.93], [9.926, 8.454, 23.018], [1.174, 0.539, 21.917], [9.915, 1.954, 21.438], [1.139, 1.055, 19.775], [10.062, 9.156, 17.688], [8.236, 5.977, 19.774], [8.174, 1.912, 23.402], [4.676, 5.79, 21.929], [5.067, 3.15, 19.048], [2.928, 8.452, 23.022], [6.436, 7.205, 21.444], [2.93, 7.199, 21.44], [2.928, 9.923, 21.632], [4.67, 4.351, 23.46], [4.87, 5.886, 15.994], [2.743, 1.4, 17.783], [1.176, 7.157, 23.388], [3.02, 7.992, 15.302], [1.183, 5.156, 17.93], [8.427, 4.832, 17.932], [8.186, 7.161, 23.4], [6.425, 4.678, 21.646], [2.994, 6.458, 17.684], [8.174, 0.546, 21.924], [1.175, 5.785, 21.922], [4.515, 4.794, 17.762], [4.669, 1.908, 23.406], [7.882, 2.947, 18.523], [4.681, 7.158, 23.398], [8.175, 4.356, 23.457], [9.925, 4.672, 21.636], [4.578, 5.958, 19.735], [6.431, 8.455, 23.028], [9.922, 3.201, 23.028], [1.177, 9.599, 23.443], [1.599, 10.24, 12.004], [1.849, 6.602, 11.753], [6.18, 3.451, 13.654], [5.784, 1.672, 15.407], [2.676, 4.03, 18.692], [6.735, 5.68, 14.561], [9.958, 6.324, 17.692], [10.371, 9.404, 14.622], [2.568, 9.724, 14.132], [4.063, 7.379, 16.459], [4.784, 9.709, 18.498], [1.415, 4.213, 16.148], [7.63, 9.199, 16.724], [7.893, 8.362, 18.954], [0.543, 2.154, 14.702], [-0.147, 4.265, 14.257], [-0.194, 1.289, 17.556], [4.826, 8.517, 19.825], [8.438, 4.624, 15.907], [6.501, 5.498, 17.953]]}, "run_times": ["melt and quench of 2 cells with the learned potential PET-MAD, 64 runs (164 atoms): 2,437 to 4,564 s each on 4 vCPUs (AMD EPYC, Intel Xeon).", "r²SCAN relaxation, 128 runs (164 atoms): 139 to 1,220 s each on 16 vCPUs (AMD EPYC, Intel Xeon).", "HSE06 single point, 4 runs (164 atoms): 522 to 1,167 s each on 16 vCPUs (AMD EPYC, Intel Xeon)."]}